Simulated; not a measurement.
{"formula": "Sr3As2", "space_group": "Pnma", "property": "spin–orbit splittings at the band edges", "method": {"name": "r²SCAN with spin–orbit coupling", "program": "dft", "known_error": "In our tests on 11 semiconductors with no atom heavier than tellurium, r²SCAN's split-off energies were typically 5% under the measured ones (in Carrier and Wei, arXiv:cond-mat/0403409), while its gaps are usually too narrow, and its spin splittings have had only one test against measurement (Sakano et al., arXiv:1205.3005)."}, "notes": ["The bands, and so the gap, were made self-consistent with spin–orbit coupling, with no atom moved.", "The crystal has an inversion, which with time reversal keeps every level twofold, so no band's spins are split.", "The remaining notes are on the crystal's structure and ground state.", "The gap in r²SCAN+rVV10 is typically 20 to 30% too narrow, by our tests."], "structure": {"cell": {"a": 8.126, "b": 4.536, "c": 17.212}, "sites": [["Sr", "4c", 0.0178, 0.25, 0.106], ["Sr", "4c", 0.1425, 0.25, 0.7172], ["Sr", "4c", 0.369, 0.25, 0.9363], ["As", "4c", 0.1537, 0.25, 0.3007], ["As", "4c", 0.2681, 0.25, 0.5448]], "relaxed_in": "r²SCAN+rVV10", "starting_structure": "a guess, made by putting other elements into another crystal's structure, and relaxing or resizing it with learned potentials"}, "values": {"r²SCAN_gap_without_the_coupling_eV": 1.24, "r²SCAN_gap_with_the_coupling_eV": 1.2, "valence_top_at": "Γ", "conduction_bottom_at": "Γ", "valence_spin_splitting_meV": 0, "valence_spin_splitting_coefficient_α_eV_Å": 0, "conduction_spin_splitting_meV": 0, "conduction_spin_splitting_coefficient_α_eV_Å": 0}, "ground_state": {"method": "r²SCAN+rVV10", "program": "dft", "energy_above_hull_meV_per_atom": 0, "magnetic_order": "none"}, "notes_on_the_results": {"notes": ["Without the coupling, the conduction edge at Γ has three levels within 280 meV. With it, the second pair of levels there lies 115 meV higher than the first, and the third 279 meV higher. The closest fit to one threefold level has a split-off energy of under 1 meV. That doesn't count as a value, since unrelated levels can fit so small an energy by chance.", "Without the coupling, the valence edge isn't a threefold level that lies clear of the other bands, so it gets no split-off energy."]}, "run_times": {"this_property": ["r²SCAN single point, 2 runs (20 atoms): 15 s (16 k-points) and 33 s (64 k-points) on 4 vCPUs (AMD EPYC).", "r²SCAN single point with band energies (20 atoms, 16 k-points, bands at 45 k-points): 21 s on 16 vCPUs (AMD EPYC).", "r²SCAN single point with band energies (20 atoms, 16 k-points, bands at 4 k-points): 16 s on 4 vCPUs (AMD EPYC).", "r²SCAN+SOC single point with band energies (20 atoms, 16 k-points, with a search for the band edges over many further k-points): 28 s on 16 vCPUs (AMD EPYC).", "Together these used 17 vCPU-minutes."]}}